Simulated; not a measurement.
{"formula": "Sr2SmSbO6", "space_group": "P2_1/c", "property": "point defect", "of": {"defect": "Zr on Sm's site"}, "method": {"name": "HSE06 supercell at one k-point, with the atoms held where r²SCAN left them after a search in PBEsol, and corrected for its size", "program": "VASP 6.6.1, with our DFT code for the band gap and the permittivities, and pydefect 0.10.1 for the correction"}, "notes": ["Charges from +1 to −3 were calculated, in a supercell of 80 atoms whose images lie 11.7 Å apart. There, at one mean-value k-point, away from Γ, VASP relaxed 19 defect structures with PBEsol, and then, with r²SCAN, the best at each charge that the defect held. A relaxation stops, often at its first step in the second functional, once it is predicted to gain under 4 meV more in the first or 8 meV in the second, and that gain is counted. One that runs out of steps may have up to 50 meV left. The size correction (after Kumagai and Oba) uses a static permittivity of 15.8 to 18.6 by axis.", "Where Zr has a partly filled d or f shell, its levels are less sure, since its structures and spins come from semilocal functionals, and a hybrid too can misplace such a shell.", "Each charge's spin was chosen at a k-point that splits degenerate levels, and in PBEsol unless another came close there, so a higher one may be the true one. Only the nearest neighbours are listed, so longer bonds may be left out.", "The remaining notes are on the crystal's structure and ground state.", "Sm is calculated as trivalent, with its 4f electrons held in the core, so their moment and levels are left out. Its PAW file is pslibrary's, regenerated with an added f projector that was set by agreement with VASP.", "Sm's empty 4f level may really lie below the conduction band, and narrow the gap.", "The gap in r²SCAN is usually too narrow, unless a real 4f level lies inside it.", "The ground state's values with spin–orbit coupling are our DFT code's without it, plus the changes that VASP finds in r²SCAN, since our DFT code can't add it with our PAW files that hold 4f electrons in the core."], "caution": "Some of these results are doubtful; see the notes after them.", "values": {"host_band_gap_eV": 5.63, "stable_charges": null, "transition_levels": [{"charges": "+1/-1", "above_valence_band_eV": 4.5, "below_conduction_band_eV": 1.13}, {"charges": "-1/-3", "above_valence_band_eV": null, "below_conduction_band_eV": null}]}, "structure": {"cell": {"a": 5.859, "b": 5.948, "c": 10.159, "beta": 124.89}, "sites": [["Sr", "4e", 0.2602, 0.0388, 0.7503], ["Sm", "2a", 0, 0, 0], ["Sb", "2d", 0.5, 0, 0.5], ["O", "4e", 0.1845, 0.0268, 0.2691], ["O", "4e", 0.2714, 0.6933, 0.0429], ["O", "4e", 0.3582, 0.2276, 0.0473]], "relaxed_in": "r²SCAN", "starting_structure": "a calculated one from the Materials Project"}, "ground_state": {"method": "r²SCAN", "program": "our DFT code", "energy_above_hull_meV_per_atom": 0, "magnetic_order_without_4f_moments": "none"}, "notes_on_the_results": {"notes": ["VASP then ran HSE06 on five of the defect's structures and on the perfect cell, with the atoms held. Those are the states that were stable in r²SCAN or might become so, with any other spin that lay lowest in PBEsol but that neither of the two could hold, and the hybrid hasn't tested any other charge. The valence-band top is the perfect cell's highest level, moved by r²SCAN's step from its k-point to the true top, and the gap of 5.6 eV is HSE06's by our DFT code. These values leave out spin–orbit coupling, which hardly changes the ground state's gap. The 4f electrons of Sm are held in the core, so any band edge, level or trapping that they would bring is left out.", "The study in r²SCAN has these doubts. At a charge of 0 the electron is loosely trapped. In our tests such ones came out up to 1.1 eV deeper than in HSE06, so that charge's energy and levels aren't settled. At a charge of −3, but for the move of the conduction-band bottom to HSE06's, electrons are bound hardly more deeply than in the perfect crystal, if at all, and may lie on the host. So that charge isn't counted. Whether a charge more negative than −1 is stable isn't known, since that turns on an energy that this method can't give. The hybrid ran only on its structures, so a level beside a charge of −3 isn't settled here either.", "As the Fermi level rises through the gap, the defect's charge seems to go from +1 to −1, then −3. (+1/−1) lies 4.50 eV above the valence-band top and 1.13 eV below the conduction-band bottom. It takes more than one electron at once (negative U), and there the charge 0 lies 0.41 eV higher. (−1/−3) isn't settled, and came out 4.80 eV above the valence-band top and 0.83 eV below the conduction-band bottom. It takes more than one electron at once (negative U), and there the charge −2 lies 0.42 eV higher.", "Counting from the valence-band top, the study from r²SCAN's energies, in the same gap, has (+1/0) at 4.35 eV; (0/−1) unsettled at 4.83 eV; (−1/−3) at 4.87 eV. That study's energy at a charge of 0 isn't plain r²SCAN's, whose self-interaction tends to spread a carrier. The trapped electron's energy is taken from its orbital, as calculated in the same structure without that carrier. Not all of that study's levels are settled.", "At a charge of +1, it has 6 O at 2.14 Å, where Sm had 6 O at 2.30 Å. At a charge of −1, it has 6 O at 1.91 to 2.19 Å, where Sm had 6 O at 2.30 Å. At a charge of −3, it has 6 O at 1.93 to 2.21 Å, where Sm had 6 O at 2.30 Å.", "With self-interaction taken out, the study in r²SCAN traps an electron 1.28 eV from the conduction-band bottom, at a charge of 0. Methods can differ by half an eV or more on such a carrier, even on one structure.", "HSE06 often makes so wide a gap too narrow, by a few tenths of an eV or, in the widest, by over 2 eV, so levels may lie further from one edge or both than is given, and one just inside the true gap may be missed.", "The remaining notes are on the crystal's structure and ground state.", "Learned potentials relaxed some other structures of this formula and put them higher, and DFT didn't calculate them, so one may still be lower."], "on_the_method": {"known_error": "Twenty donors' levels were 0.13 eV from measured ones on average, but the eight deeper than 0.1 eV were 0.3 off and the worst 1.2."}}, "run_times": {"this_property": ["Our DFT code, r²SCAN single point (20 atoms, 36 k-points): 9 s on 4 vCPUs (Intel Xeon).", "Our DFT code, HSE06 single point with band energies (20 atoms, 24 k-points, bands at 3 k-points): 2.2 min on 16 vCPUs (Intel Xeon).", "Our DFT code, r²SCAN single point with band energies (20 atoms, 64 k-points, bands at 4 k-points): 31 s on 4 vCPUs (Intel Xeon).", "Our DFT code, r²SCAN DFPT Γ-point phonons, permittivity and Born charges with their ground state (20 atoms, 36 k-points, 144-point k-mesh for the field's response in a reduced basis): 7.5 min on 16 vCPUs (AMD EPYC).", "pydefect, finite-size charge corrections, 28 runs: 1 to 3 s each on 4 vCPUs, summing to 58 s.", "Its runs, timed or not, include those on the perfect crystal, and the semilocal search for the defect's structures."]}}